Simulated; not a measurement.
{"formula": "CaZnGe", "space_group": "P6_3/mmc", "property": "electron–phonon coupling and superconductivity", "method": {"name": "An attempt at harmonic phonons and their coupling to the electrons by linear response in r²SCAN, without spin–orbit coupling, and then at the isotropic Eliashberg equations, with an assumed μ* of 0.13, the conventional value (arXiv:cond-mat/9604124), which we take at the phonons' root mean square energy", "program": "dft"}, "notes": ["The DFT code relaxed the crystal again in r²SCAN, where its volume is the same. Linear response gave its harmonic phonons and their coupling to the electrons, on a mesh that stands for a supercell 13 Å wide. The electrons' smearing of 0.4 eV, with which the phonons were calculated, can hide a weak charge-density wave. For the sums over the Fermi surface, the phonons and their coupling were interpolated onto a much denser mesh."], "caution": "Some of these results are doubtful; see the notes after them.", "values": {"electron_phonon_coupling_lambda": null, "superconducting_temperature_K": null}, "structure": {"cell": {"a": 4.256, "c": 8.267}, "sites": [["Ca", "2a", 0, 0, 0], ["Zn", "2c", "1/3", "2/3", 0.25], ["Ge", "2d", "1/3", "2/3", 0.75]], "relaxed_in": "r²SCAN", "starting_structure": "a calculated one from the Materials Project"}, "ground_state": {"method": "r²SCAN", "program": "dft", "energy_above_hull_meV_per_atom": 0, "magnetic_order": "none"}, "notes_on_the_results": {"notes": ["No value is given. It is a semimetal or a poor metal, with a plasma energy of 1.2 eV in r²SCAN, whose few carriers depend too much on the functional and the mesh.", "The run's numbers follow all the same. They may be far off.", "Coupling: λ = 0.13, with 0.12 states per eV per atom at r²SCAN's Fermi level. The phonons that couple have a logarithmic mean of 12.4 meV and a root mean square of 15.5 meV, so λ⟨ω²⟩ = 31 meV². That product goes inversely as the mass of the atoms that move, so it weighs light atoms most, and compares the strength of scattering only between crystals of like masses. The highest phonon is 31.1 meV.", "Phonons under 11.6 meV give half of λ. By wavevector, the 7% of the zone that couples most strongly gives half. The three lowest of the 18 branches give 41%. By the atoms that move, Ca gives 0.03, Zn gives 0.04 and Ge gives 0.05.", "Transition: the isotropic Eliashberg equations give none down to 0.1 K with an assumed repulsion of μ* = 0.13, or even 0.10.", "The coupling makes the electrons 1 + λ = 1.13 times as heavy, and with that their heat capacity over the temperature is γ = 0.95 mJ/(mol K²) per formula unit. The bands alone give a plasma energy of E = 1.2 eV and a Fermi speed of v = 0.31 × 10⁶ m/s, in the mean over directions. With no isotropic transition, no gap, penetration depth or coherence length is given.", "With an eighth of the points on the mesh for the Fermi surface, λ comes out 3% higher. The density of states on the mesh for the Fermi surface is 3% above the converged one, so λ is probably about as much too high. The figure that is given for the states at the Fermi level is the converged one, and not the mesh's. The phonons' own mesh wasn't refined. At q = (0.5, 0, 0) and q = (0.5, 0, 0.5) in the reciprocal axes of the cell that is given, where a distortion would double the primitive cell, the phonons are merely interpolated, so an instability there could be missed.", "The remaining notes are on the crystal's structure and ground state.", "Learned potentials relaxed some other structures of this formula and put them higher, and DFT didn't calculate them, so one may still be lower."], "on_the_method": {"known_error": "In our tests on 39 superconductors it gave 0.3 to 5.5 times the measured transition temperature, and typically 1.3 times, on 20 its λ was typically 1.5 times the value inferred from experiment, and a few metals that hardly superconduct, or don't, got transitions of up to 12 K. Those runs had passed the checks that this one failed."}}, "run_times": {"this_property": ["r²SCAN single point, 2 runs (6 atoms): 5 s (81 k-points) and 11 s (864 k-points) on 4 vCPUs (Intel Xeon).", "r²SCAN relaxation (6 atoms, 405 k-points, 2 steps): 10 s on 4 vCPUs (Intel Xeon).", "r²SCAN DFPT electron–phonon coupling with its ground state, Boltzmann resistivity and Eliashberg equations (6 atoms, 486 k-points, 18-point q-mesh, 9,216-point fine k- and q-mesh): 16 min on 60 vCPUs (Intel Xeon).", "Together these used 16 vCPU-hours."]}}